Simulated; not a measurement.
{"formula": "Sn3Se2S2", "space_group": "C2/m", "property": "relaxed structure and formation energy", "method": {"name": "r²SCAN+rVV10", "program": "dft", "known_error": "On layered crystals in our tests, it missed measured formation enthalpies by 0.08 eV per atom and volumes by 1.9% on average. Its competing phases and elements may have used any of our builds. Put on one zero, their energies agreed within 0.13 meV per atom in nine of ten, but about one magnetic run in fifty ended in another state."}, "notes": ["The values with spin–orbit coupling rest on a further run, with no atom moved. All the others leave it out.", "The hull is built from a list of measured and predicted phases of these elements, in the same method. Most of those were relaxed by a learned potential and then loosely by DFT, which in a few left the potential's cell as it was.", "A label such as Sn1 counts that element's sites, in the structure's order.", "The formation energy is relative to grey Sn, trigonal Se and orthorhombic S₈."], "caution": "Some of these results are doubtful; see the notes after them.", "values": {"formation_energy_eV_per_atom": -0.427, "energy_above_hull_meV_per_atom": 70, "cohesive_energy_eV_per_atom": 3.56, "band_gap_eV": 0.41, "gap_is_direct": false, "least_direct_gap_eV": 0.46, "density_g_per_cm3": 5.34, "volume_Å3_per_atom": 25.66, "magnetic_order": "none", "formation_energy_with_spin_orbit_eV_per_atom": -0.419, "band_gap_with_spin_orbit_eV": 0.41, "least_direct_gap_with_spin_orbit_eV": 0.46, "dimensions_of_bonding": 2, "is_polar": false, "nearest_neighbours_Å": {"Sn–S": 2.65, "Sn–Se": 2.7}, "neighbours": {"Sn1": "4 Se at 2.70 Å and 2 S at 2.70 Å [SnSe₄S₂ octahedron]", "Sn2": "3 S at 2.65 Å and 3 Se (2 at 3.23 and 1 at 3.35 Å)", "Se": "5 Sn (2 at 2.70, 2 at 3.23 and 1 at 3.35 Å, the nearest two 92° apart)", "S": "4 Sn (3 at 2.65 and 1 at 2.70 Å)"}, "shortest_distances_of_other_pairs_Å": {"Sn–Sn": 3.59}, "lowest_mixture_of_other_formulas": [{"formula": "SnSe", "space_group": "Pnma", "share_of_atoms": 0.571, "formation_energy_eV_per_atom": -0.478, "structure_is_from": "the Materials Project"}, {"formula": "SnS2", "space_group": "P-3m1", "share_of_atoms": 0.429, "formation_energy_eV_per_atom": -0.521, "structure_is_from": "the Materials Project"}], "energy_above_that_mixture_meV_per_atom": 70}, "structure": {"cell": {"a": 15.03, "b": 3.884, "c": 6.374, "beta": 105.11}, "sites": [["Sn", "2a", 0, 0, 0], ["Sn", "4i", 0.2492, 0, 0.2623], ["Se", "4i", 0.4203, 0, 0.72], ["S", "4i", 0.1522, 0, 0.8501]], "relaxed_in": "r²SCAN+rVV10", "before_relaxation": {"source": "a calculated one from the Alexandria database", "space_group": "C2/m", "cell": {"a": 15.153, "b": 3.983, "c": 7.012, "beta": 114.06}, "sites": [["Sn", "2a", 0, 0, 0], ["Sn", "4i", 0.2635, 0, 0.2472], ["Se", "4i", 0.3861, 0, 0.7211], ["S", "4i", 0.1379, 0, 0.8356]]}}, "notes_on_the_results": {"notes": ["DFT reaches this structure both by itself and after a learned potential has taken the relaxation's first steps. No distortion of lower symmetry was looked for, except any that an order of spins or orbitals brings, so the crystal may be unstable against one.", "With a gap as narrow as this crystal's, r²SCAN+rVV10 can put the wrong valley lowest, as it does in Ge.", "The crystal's relaxation moved far from the starting structure.", "Through its 4 Se and 2 S, Sn1 shares faces with 2 Sn, edges with 2 Sn, and corners with 12 Sn (Sn–S/Se–Sn 129 to 133°). Through its 3 Se and 3 S, Sn2 shares a face with 1 Sn, edges with 6 Sn, and corners with 6 Sn (Sn–S/Se–Sn 129 to 133°).", "The strongest bonds, judged by their lengths, form layers, and the shortest contact between those is Sn–Se at 3.35 Å.", "Another structure of this formula, one from Alexandria in space group C2/m too but with its atoms arranged differently, lies 26 meV per atom below the crystal. That structure has a formation energy of −0.453 eV per atom and 27.9 Å³ per atom, and is listed with 7 atoms in its primitive cell. On its own mesh of k-points, that structure's gap is 0.6 eV in r²SCAN+rVV10 (a full calculation, which looks between those k-points, may find it up to 1 eV narrower, or closed).", "No moments survive from a start with parallel spins.", "The band gap is indirect, from a point near k = (0.44, 0.07, −0.48) to a point near k = (0, 0.38, 0). The least direct gap lies at a point near k = (0.75, 0, −0.5). Here k is in the reciprocal axes of the conventional cell.", "In r²SCAN+rVV10, a gap as narrow as this crystal's is often half the real one, or less."]}, "run_times": {"relaxation_and_ground_state": ["The learned potential PET-MAD, first guess at the structure, which DFT may not use (7 atoms): 13 s on 4 vCPUs (AMD EPYC).", "r²SCAN+rVV10 single point, 3 runs (7 atoms): from 7 s (80 k-points) to 13 s (48 k-points, spin-polarised) on 4 vCPUs (AMD EPYC), summing to 33 s.", "r²SCAN+rVV10 relaxation, 3 runs (7 atoms): from 11 s (225 k-points, 5 steps) to 13 s (135 k-points, 10 steps) on 16 vCPUs (AMD EPYC), summing to 36 s.", "r²SCAN+rVV10 relaxation, 2 runs (7 atoms, 60 k-points): 10 s (2 steps) and 15 s (5 steps) on 4 vCPUs (AMD EPYC).", "r²SCAN+rVV10 single point with band energies (7 atoms, 135 k-points, bands at 227 k-points): 7 s on 16 vCPUs (AMD EPYC).", "r²SCAN+rVV10 single point with band energies, 2 runs (7 atoms, 135 k-points): 13 s (bands at 56 k-points) and 17 s (bands at 69 k-points) on 4 vCPUs (AMD EPYC).", "r²SCAN+rVV10+SOC single point with band energies (7 atoms, 80 k-points, bands at 14 k-points): 9 s on 16 vCPUs (AMD EPYC).", "Together these used 21 vCPU-minutes."]}}